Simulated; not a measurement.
{"formula": "AgRh4Te8", "space_group": "F-43m", "property": "Bader charges", "method": {"name": "r²SCAN+rVV10, with Bader's analysis of the density", "program": "our DFT code", "known_error": "In our tests on over 100 crystals, our DFT code's and VASP's mean charges of an element differed by 0.01 e in the median, and by about 0.3 e at most, in perchlorates, where our DFT code's match a calculation with all the electrons."}, "notes": ["A Bader charge is not an oxidation state: in a salt it's usually smaller, and in an alloy it also counts how the atoms share the space.", "Our own script averages the atoms' charges, and gives any maximum of the density on a bond between two like atoms of a non-metal or metalloid to those atoms.", "Electrons between the atoms, as in an electride, count as an atom's unless the density has a maximum there.", "The values leave out spin–orbit coupling."], "structure": {"cell": {"a": 11.097}, "sites": [["Ag", "4a", 0, 0, 0], ["Rh", "16e", 0.3769, 0.3769, 0.3769], ["Te", "16e", 0.1392, 0.1392, 0.1392], ["Te", "16e", 0.6146, 0.6146, 0.6146]], "relaxed_in": "r²SCAN+rVV10", "starting_structure": "a calculated one from the Alexandria database"}, "values": {"mean_charges_e": {"Ag": 0.03, "Rh": -0.2, "Te": 0.09}, "mean_basin_volumes_Å3": {"Ag": 24.4, "Rh": 17.7, "Te": 30.8}}, "ground_state": {"method": "r²SCAN+rVV10", "program": "our DFT code", "energy_above_hull_meV_per_atom": 71, "magnetic_order": "none"}, "run_times": {"this_property": ["Our DFT code, r²SCAN+rVV10 single point with Bader charges (13 atoms, 7×7×7 k-mesh): 83 s on 4 vCPUs (Intel Xeon)."]}}